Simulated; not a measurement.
{"formula": "La4ZrN5", "space_group": "I4", "property": "orbital make-up of the electronic states", "method": {"name": "r²SCAN, with Löwdin's projections of the states", "program": "our DFT code", "known_error": "In our tests on 61 crystals, our DFT code and VASP agreed within 0.05 eV on a centre and 1 point on a share nine times in ten, but another choice of orbitals often changes a share by 10 to 60% of itself, and typically moves a centre by 0.1 eV, or by 0.3 for an early metal's d and 0.7 for a metal's p."}, "notes": ["Our DFT code projects the states on free atoms' orbitals, made orthogonal by Löwdin's method, and our own script averages over energy, so counts and shares are approximate.", "A shell's centre is the mean energy of the middle 80% of its filled states, over all its element's atoms, and its marks are the means around their 10% and 90% points. Its count includes its share of the bonds, so a formally empty shell has one too.", "What a shell has below the lowest energy that is counted, as in the 2s bands of N, O and F, is left out, so its count can be short.", "Energies are from the Fermi level, and states are counted down to −12 eV. A shell may have gaps between its marks, so its centre is a mean and needn't be a level. Weight in a distant band can pull a mark far out, and the centre too.", "Densities of states are of both spins, and are converged to about 5%, except beside narrow peaks and in dips. Those at the Fermi level are averaged over about 0.1 eV, so beside a steep edge they take in its tail.", "The rest of the states lies in shells that aren't named, such as most elements' outer s, or in no orbital, as between the atoms. Most metals' empty p shells aren't projected on, so their neighbours' counts and shares take in part of that weight.", "The d shell of La is wide enough to take in part of the neighbours' states, so its weight in the filled states and at the Fermi level can be too high.", "The f shell of La is empty in the free atom, so its count is mixed in from other states, and its weight in the filled states and at the Fermi level depends much on the projection."], "structure": {"cell": {"a": 8.08, "c": 5.281}, "sites": [["La", "8c", 0.1062, 0.2998, 0], ["Zr", "2a", 0, 0, 0.4601], ["N", "2a", 0, 0, 0.0699], ["N", "8c", 0.0907, 0.2699, 0.5005]], "relaxed_in": "r²SCAN", "starting_structure": "a calculated one from the Alexandria database"}, "values": {"filled_shells": {"La 5d": {"electrons_per_atom": 1.5, "centre_eV": -2.92, "lower_mark_eV": -4.1, "upper_mark_eV": -0.8}, "La 4f": {"electrons_per_atom": 0.2, "centre_eV": -2.51, "lower_mark_eV": -3.8, "upper_mark_eV": -1.3}, "Zr 4d": {"electrons_per_atom": 2.1, "centre_eV": -3.32, "lower_mark_eV": -4.1, "upper_mark_eV": -2.2}, "N 2p": {"electrons_per_atom": 4.0, "centre_eV": -2.91, "lower_mark_eV": -4.0, "upper_mark_eV": -1.9}}, "states_at_the_fermi_level_per_eV_per_atom": 0.21, "mean_states_per_eV_per_atom_in_ranges_from_the_fermi_level": {"−1.5 to 0 eV": 0.068, "−0.3 to 0 eV": 0.19, "0 to 0.3 eV": 0.24, "0 to 1.5 eV": 0.36}, "shares_at_the_fermi_level_percent": {"La 5d": 73, "N 2p": 11, "La 4f": 8, "Zr 4d": 6, "the rest": 3}, "states_at_the_fermi_level_per_eV_per_atom_of_its_element": {"La 5d": 0.38, "La 4f": 0.039, "Zr 4d": 0.12, "N 2p": 0.046}}, "ground_state": {"method": "r²SCAN", "program": "our DFT code", "energy_above_hull_meV_per_atom": 19, "magnetic_order": "none"}, "notes_on_the_results": {"notes": ["Within 1.5 eV of the Fermi level the density of states, per eV and atom and averaged over about 0.1 eV, is highest (0.54) at +1.30 eV. Unaveraged, it is under 0.002, as in a gap or a very light band, from about −1.44 to −0.84 eV."]}, "run_times": {"this_property": ["Our DFT code, r²SCAN single point with density of states (10 atoms, 8×8×8 k-mesh, 15×15×15 k-mesh for the density of states): 69 s on 16 vCPUs (AMD EPYC)."]}}